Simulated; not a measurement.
{"formula": "GeO2", "space_group": "Pbcn", "property": "point defect", "of": {"defect": "interstitial Li"}, "method": {"name": "HSE06 supercell at one k-point, with the atoms held where r²SCAN left them after a search in PBEsol, and corrected for its size", "program": "VASP 6.6.1, with our DFT code for the band gap and the permittivities, and pydefect 0.10.1 for the correction", "known_error": "This sort of defect wasn't checked systematically, but donors' levels deeper than 0.1 eV were 0.3 eV from measured ones on average, and anion vacancies' 0.5 eV."}, "notes": ["Charges from +1 to −1 were calculated, in a supercell of 96 atoms whose images lie 10.1 Å apart. There, at one mean-value k-point, away from Γ, VASP relaxed eight defect structures with PBEsol, and then, with r²SCAN, the best at each charge that the defect held. A relaxation stops, often at its first step in the second functional, once it is predicted to gain under 4 meV more in the first or 8 meV in the second, and that gain is counted. One that runs out of steps may have up to 50 meV left. The size correction (after Kumagai and Oba) uses a static permittivity of 12.0 to 13.7 by axis.", "Only the nearest neighbours are listed, so longer bonds may be left out.", "The remaining notes are on the crystal's structure and ground state.", "The gap in r²SCAN is typically 20 to 30% too narrow, by our tests."], "caution": "Some of these results are doubtful; see the notes after them.", "structure": {"cell": {"a": 4.31, "b": 5.326, "c": 4.771}, "sites": [["Ge", "4c", 0, 0.1578, 0.25], ["O", "8d", 0.2319, 0.1133, 0.5794]], "relaxed_in": "r²SCAN", "starting_structure": "a calculated one from the Materials Project"}, "values": {"host_band_gap_eV": 3.98, "stable_charges": [1, 0], "transition_levels": [{"charges": "+1/0", "above_valence_band_eV": 3.96, "below_conduction_band_eV": 0.02, "kind": "shallow donor"}]}, "ground_state": {"method": "r²SCAN", "program": "our DFT code", "energy_above_hull_meV_per_atom": 36, "magnetic_order": "none"}, "notes_on_the_results": {"notes": ["VASP then ran HSE06 on two of the defect's structures and on the perfect cell, with the atoms held. Those are the states that were stable in r²SCAN or might become so, and the hybrid hasn't tested any other charge. The valence-band top is the perfect cell's highest level, moved by r²SCAN's step from its k-point to the true top, and the gap of 4.0 eV is HSE06's by our DFT code.", "As the Fermi level rises through the gap, the defect's charge goes from +1 to 0. (+1/0) is shallow: no deeper state of its electron was found, and a hydrogen-like model with a calculated band mass of 0.25 free-electron masses binds it by roughly 0.02 eV. No negative state was found to be stable in the gap.", "Counting from the valence-band top, the study from r²SCAN's energies, in the same gap, has (+1/0) shallow, about 0.02 eV from the conduction-band bottom by a hydrogen-like model.", "At a charge of +1, it has 6 O at 1.86 to 1.94 Å.", "In HSE06 some of the charge is in a band at a charge of 0, so that state is left out.", "These further numbers aren't settled. A state at a charge of 0 isn't counted, since some of the charge is in a band. If it is counted, then by HSE06's own states, at +1 and 0, (+1/0) lies 0.45 eV inside the conduction band. The energy of so spread an electron depends on the cell. At its one k-point, the perfect crystal's lowest empty level lies 0.77 eV above the conduction-band bottom, and the electron gains up to 0.15 eV by exchange with itself.", "A shallow level's depth isn't the hybrid's own, since the model takes its mass and permittivity from the study in r²SCAN. HSE06 often makes so wide a gap too narrow, by a few tenths of an eV or, in the widest, by over 2 eV, so levels may lie further from one edge or both than is given, and one just inside the true gap may be missed.", "The remaining notes are on the crystal's structure and ground state.", "The crystal lies 36 meV per atom above another structure of this formula, one from the Materials Project in space group P4_2/mnm."]}, "run_times": {"this_property": ["Our DFT code, r²SCAN single point (12 atoms, 96 k-points): 5 s on 4 vCPUs (AMD EPYC).", "Our DFT code, HSE06 single point (12 atoms, 108 k-points): 21 s on 16 vCPUs (AMD EPYC).", "Our DFT code, r²SCAN single point with band energies (12 atoms, 216 k-points, bands at 4 k-points): 8 s on 4 vCPUs (AMD EPYC).", "Our DFT code, r²SCAN DFPT Γ-point phonons, permittivity and Born charges with their ground state (12 atoms, 150 k-points, further k-points of its own for the field's response): 25 s on 16 vCPUs (AMD EPYC).", "pydefect, finite-size charge corrections, 12 runs: 2 to 3 s each on 4 vCPUs, summing to 29 s.", "Its runs, timed or not, include those on the perfect crystal, and the semilocal search for the defect's structures."]}}